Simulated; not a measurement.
{"formula": "YbCoGa5", "space_group": "P4/mmm", "property": "electric field gradients and quadrupole couplings", "method": {"name": "r²SCAN", "program": "dft", "known_error": "In our tests on 74 crystals, 83 quadrupole couplings of various elements lay typically 10% from the measured ones, and within 25% four times in five, though small ones can be far off."}, "notes": ["The gradients are for atoms at rest. Vzz is the tensor's principal value of largest size. A coupling is the size of eQVzz/h, for the isotope's tabulated quadrupole moment Q (Stone, IAEA, INDC(NDS)-0833, 2021). A site's number counts its element's sites in the structure's order.", "Spin–orbit coupling is left out, which can move the gradients at and beside Yb. In our tests it moved some heavy elements' by next to nothing, and Bi's in Bi₂Se₃ by over half.", "The remaining notes are on the crystal's structure and ground state.", "r²SCAN binds trivalent Yb too weakly, by about 0.6 eV for each Yb atom beyond its usual error, and divalent YbCl₂ by 0.4, in our tests against measurement. It also puts Yb's filled 4f levels too high, which narrows the gap of a compound of divalent Yb or closes it."], "caution": "Some of these results are doubtful; see the notes after them.", "structure": {"cell": {"a": 4.159, "c": 6.692}, "sites": [["Yb", "1a", 0, 0, 0], ["Co", "1b", 0, 0, 0.5], ["Ga", "1c", 0.5, 0.5, 0], ["Ga", "4i", 0, 0.5, 0.308]], "relaxed_in": "r²SCAN", "starting_structure": "a measured one from the Crystallography Open Database"}, "values": {"sites": {"Yb": {"Vzz_1e21_V_per_m2": null}, "Co": {"Vzz_1e21_V_per_m2": -1.11, "asymmetry": 0.0, "isotope": "59Co", "quadrupole_coupling_size_MHz": 11.3, "highest_NQR_line_MHz": 2.42}, "Ga1": {"Vzz_1e21_V_per_m2": 5.37, "asymmetry": 0.0, "Vzz_axis": "along c", "isotope": "69Ga", "quadrupole_coupling_size_MHz": 22.2, "highest_NQR_line_MHz": 11.1}, "Ga2": {"Vzz_1e21_V_per_m2": 12.4, "asymmetry": 0.45, "Vzz_axis": "at right angles to c", "isotope": "69Ga", "quadrupole_coupling_size_MHz": 51.5, "highest_NQR_line_MHz": 26.6}}}, "ground_state": {"method": "r²SCAN", "program": "dft", "energy_above_hull_meV_per_atom": 0, "magnetic_order": "none"}, "notes_on_the_results": {"notes": ["In 10²¹ V/m², Vzz comes out as −1.3 (asymmetry 0.00) at Yb. That isn't given as a value, since the f shell may be partly filled, and this calculation can't be relied on for which of its orbitals are filled.", "By Löwdin's projections, Ga1's p orbital along the axis of Vzz holds 0.59 electrons, and the two across it 0.69 each on average; Ga2's p orbital along the axis of Vzz holds 0.51 electrons, and the two across it 0.75 each on average. These counts move charge from anions to cations, so they compare only between sites with like neighbours, and to about 0.03 electron. In our tests such counts followed large changes of a gradient, but not always those of about 10%.", "At Co, a coarser mesh of k-points may change the gradient by up to a quarter, or by 0.04 × 10²¹ V/m² where it is small.", "The remaining notes are on the crystal's structure and ground state.", "Spin–orbit coupling takes the ground state's density of states at the Fermi level from 0.39 to 0.50 per eV per atom."]}, "run_times": {"this_property": ["r²SCAN single point with electric field gradients (7 atoms, 3,468 k-points): 21 s on 16 vCPUs (AMD EPYC).", "r²SCAN single point with electric field gradients (7 atoms, 1,620 k-points): 54 s on 4 vCPUs (AMD EPYC).", "r²SCAN single point (7 atoms, 720 k-points): 27 s on 4 vCPUs (AMD EPYC).", "Together these used 11 vCPU-minutes."]}}